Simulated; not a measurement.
{"formula": "TlAcGeS4", "space_group": "P2_1/m", "property": "relaxed structure and formation energy", "method": {"name": "r²SCAN+rVV10", "program": "our DFT code", "known_error": "On compounds with a large volume per atom in our tests, it missed measured formation enthalpies by 0.06 eV per atom and volumes by 1.7% on average."}, "notes": ["A learned potential took the relaxation's first steps, and DFT finished it. No distortion of lower symmetry was looked for, except any that an order of spins or orbitals brings, so the crystal may be unstable against one.", "The values with spin–orbit coupling rest on a further run, with no atom moved. All the others leave it out. In our tests on six compounds, our DFT code and VASP differed by 0.01 eV per atom on average in the coupling's effect on the formation energy.", "The hull is built from a list of measured and predicted phases of these elements, in the same method. Most of those were relaxed by a learned potential and then loosely by DFT, which in a few left the potential's cell as it was.", "Without spin–orbit coupling, which lowers free atoms of Tl, Pb, Bi and Po, the cohesive energy is too high.", "A label such as S1 counts that element's sites, in the structure's order.", "Our list of phases has no other structure of this formula, so none was compared.", "Actinium has no stable isotope, so this crystal is radioactive.", "The gap in r²SCAN+rVV10 is typically 20 to 30% too narrow, by our tests."], "values": {"formation_energy_eV_per_atom": -1.262, "energy_above_hull_meV_per_atom": 0, "cohesive_energy_eV_per_atom": 4.48, "band_gap_eV": 2.38, "gap_is_direct": false, "least_direct_gap_eV": 2.46, "density_g_per_cm3": 5.61, "volume_Å3_per_atom": 26.75, "magnetic_order": "none", "formation_energy_with_spin_orbit_eV_per_atom": -1.235, "band_gap_with_spin_orbit_eV": 2.3, "least_direct_gap_with_spin_orbit_eV": 2.39, "dimensions_of_bonding": 3, "is_polar": false, "nearest_neighbours_Å": {"Ge–S": 2.18, "Ac–S": 2.99, "Tl–S": 3.24}, "neighbours": {"Tl": "8 S at 3.24 to 3.46 Å", "Ac": "8 S (6 at 2.99 to 3.08 and 2 at 3.48 Å) [1 more S at 4.09 Å]", "Ge": "4 S (1 at 2.18, 2 at 2.21 and 1 at 2.25 Å) [GeS₄ tetrahedron, angles 103 to 114°]", "S1": "1 Ge at 2.25 Å, 3 Ac (1 at 3.03 and 2 at 3.48 Å) and 1 Tl at 3.33 Å", "S2": "1 Ge at 2.18 Å, 1 Ac at 2.99 Å and 3 Tl (1 at 3.24 and 2 at 3.46 Å)", "S3": "1 Ge at 2.21 Å, 2 Ac at 3.06 and 3.08 Å and 2 Tl at 3.28 and 3.36 Å"}, "shortest_distances_of_other_pairs_Å": {"Ac–Ge": 3.6, "Tl–Ge": 3.82}, "lowest_mixture_of_other_formulas": [{"formula": "Ac2GeS5", "space_group": "P2_1/c", "share_of_atoms": 0.571, "formation_energy_eV_per_atom": -1.831, "structure_is_by_analogy": true}, {"formula": "Tl2GeS3", "space_group": "P-1", "share_of_atoms": 0.429, "formation_energy_eV_per_atom": -0.497, "structure_is_from": "the Materials Project"}], "energy_above_that_mixture_meV_per_atom": -2}, "structure": {"cell": {"a": 6.828, "b": 6.67, "c": 8.609, "beta": 107.24}, "sites": [["Tl", "2e", 0.2291, 0.25, 0.4321], ["Ac", "2e", 0.2598, 0.25, 0.942], ["Ge", "2e", 0.7079, 0.25, 0.8], ["S", "2e", 0.8868, 0.25, 0.0649], ["S", "2e", 0.9036, 0.25, 0.6403], ["S", "4f", 0.5032, 0.0083, 0.2383]], "relaxed_in": "r²SCAN+rVV10", "before_relaxation": {"source": "a calculated one from the Alexandria database", "space_group": "P2_1/m", "cell": {"a": 6.938, "b": 6.73, "c": 8.869, "beta": 106.05}, "sites": [["Tl", "2e", 0.2372, 0.25, 0.4315], ["Ac", "2e", 0.2595, 0.25, 0.9409], ["Ge", "2e", 0.7166, 0.25, 0.8102], ["S", "2e", 0.8929, 0.25, 0.0656], ["S", "2e", 0.9118, 0.25, 0.652], ["S", "4f", 0.493, 0.0079, 0.2262]]}}, "notes_on_the_results": {"notes": ["Through its 8 S, Tl shares faces with 2 Ac, edges with 4 Tl, 2 Ac and 3 Ge, and corners with 2 Tl, 4 Ac and 2 Ge. Through its 8 S, Ac shares faces with 2 Tl, edges with 2 Tl, 4 Ac and 4 Ge, and corners with 4 Tl and 2 Ac. Through its 4 S, Ge shares edges with 3 Tl and 4 Ac, and corners with 2 Tl.", "The formation energy is relative to hcp Tl, fcc Ac, diamond Ge and orthorhombic S₈.", "No moments survive from a start with parallel spins.", "The band gap is indirect, from the zone-boundary point k = (0, 0, 0.5) to the zone-boundary point k = (0.5, 0, −0.5). The least direct gap lies at the zone-boundary point k = (0.5, 0, −0.5). Here k is in the reciprocal axes of the conventional cell."]}, "run_times": {"relaxation_and_ground_state": ["The learned potential PET-MAD, first guess at the structure, which DFT may not use (14 atoms): 17 s on 4 vCPUs (AMD EPYC).", "Our DFT code, r²SCAN+rVV10 single point, 2 runs (14 atoms): 34 s (3×3×3 k-mesh) and 91 s (24 k-points, spin-polarised) on 4 vCPUs (Intel Xeon).", "Our DFT code, r²SCAN+rVV10 relaxation, 2 runs (14 atoms): 27 s (96 k-points, 2 steps) and 75 s (24 k-points, 13 steps) on 16 vCPUs (AMD EPYC).", "Our DFT code, r²SCAN+rVV10 single point with band energies, 2 runs (14 atoms, 24 k-points): 14 s (bands at 40 k-points) and 23 s (bands at 85 k-points) on 16 vCPUs (AMD EPYC).", "Our DFT code, r²SCAN+rVV10+SOC single point with band energies (14 atoms, 3×3×3 k-mesh, bands at 12 k-points): 67 s on 16 vCPUs (AMD EPYC).", "Together these used 64 vCPU-minutes."]}}